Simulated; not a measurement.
{"formula": "CuAl0.75Ga0.25Se2", "space_group": "I-42d", "property": "random alloy", "of": {"alloy": "CuAl1-xGaxSe2", "x": 0.25}, "method": {"name": "r²SCAN on a special quasirandom cell of 96 atoms, at 0 K and without the entropy of mixing; the gap is HSE06's without spin–orbit coupling, self-consistent on one k-point, plus what a dense mesh adds in the end members, and with degenerate band edges averaged", "program": "The DFT code, and icet 4.0 for the arrangement", "known_error": "In our tests on 14 alloys of tetrahedral semiconductors, the gap (with spin–orbit coupling, where that was calculated) was on average 0.2 eV narrower than the measured one (mostly at low temperature); outside the nitrides the bowing was on average 0.1 eV off, and usually too small; and six alloys' interaction parameters lay on average 0.03 eV from those fitted to phase diagrams, usually above."}, "notes": ["The gap with spin–orbit coupling is HSE06's, less the 0.02 eV that the coupling takes from the end members' gaps in r²SCAN, in proportion.", "The distances are means over each shared site's 4 nearest atoms.", "The formation energy is relative to fcc Cu, fcc Al, α-Ga and trigonal Se."], "values": {"band_gap_eV": 1.98, "band_gap_with_spin_orbit_eV": 1.96, "gap_type": "direct", "valence_top_at": "Γ", "conduction_bottom_at": "Γ", "bowing_at_this_x_eV": 0.35, "end_members_gaps_in_this_structure_eV": {"CuAlSe2": 2.28, "CuGaSe2": 1.35}, "mixing_energy_meV_per_atom": 0.5, "interaction_parameter_eV_per_shared_site": 0.012, "formation_energy_eV_per_atom": -0.708, "density_g_per_cm3": 4.97, "volume_Å3_per_atom": 21.66, "volume_above_vegards_law_percent": 0.0, "mean_nearest_neighbour_distances_Å": {"Al–Se": 2.41, "Ga–Se": 2.43}}, "structure": {"cell": {"a": 5.599, "c": 11.057}, "sites": [["Cu", "4a", 0, 0, 0], [{"Al": 0.75, "Ga": 0.25}, "4b", 0, 0, 0.5], ["Se", "8d", 0.251, 0.25, 0.125]], "relaxed_in": "r²SCAN", "starting_structure": "one between the relaxed CuAlSe2 and CuGaSe2, both begun in the structure of CuAlSe2, which is a measured one from the Crystallography Open Database"}, "ground_state": {"method": "r²SCAN", "program": "dft", "energy_above_hull_meV_per_atom": 1}, "notes_on_the_results": {"notes": ["The structure is the supercell's average, in CuAlSe2's symmetry, and the atoms lie up to 0.03 Å from its sites. A learned potential took the relaxation's first steps, and DFT finished it."]}, "run_times": {"this_property": ["r²SCAN single point, 2 runs (8 atoms): 6 s (245 k-points) and 9 s (75 k-points, spin-polarised) on 4 vCPUs.", "r²SCAN relaxation (8 atoms, 75 k-points, 4 steps): 11 s on 4 vCPUs (Intel Xeon Platinum 8488C).", "r²SCAN single point with band energies, 2 runs (8 atoms, 75 k-points): 7 s (bands at 38 k-points) and 8 s (bands at 11 k-points) on 4 vCPUs.", "The learned potential PET-MAD, first guess at the structure, which DFT may not use (8 atoms): 14 s on 4 vCPUs (AMD EPYC).", "r²SCAN single point, 5 runs (8 atoms): from 12 s (75 k-points, spin-polarised) to 15 s (96 k-points) on 4 vCPUs (AMD EPYC), summing to 70 s.", "r²SCAN relaxation (8 atoms, 5×5×5 k-mesh, 5 steps): 17 s on 4 vCPUs (AMD EPYC).", "r²SCAN relaxation (96 atoms, 2×2×2 k-mesh, 4 steps): 1.8 min on 16 vCPUs (AMD EPYC).", "r²SCAN single point with band energies, 4 runs (8 atoms): from 9 s (147 k-points, bands at 3 k-points) to 25 s (147 k-points, bands at 90 k-points) on 4 vCPUs (AMD EPYC), summing to 52 s.", "r²SCAN single point with band energies (96 atoms, 1 k-point, bands at 1 k-point): 26 s on 16 vCPUs (AMD EPYC).", "The learned potential PET-MAD, relaxations of the shaken end members, with the choice of their supercell (96 atoms): 55 s on 4 vCPUs (AMD EPYC).", "HSE06 single point with band energies, 4 runs (8 atoms, bands at 2 k-points): from 17 s (12 k-points) to 24 s (5×5×5 k-mesh) on 16 vCPUs (AMD EPYC), summing to 87 s.", "icet and the learned potential PET-MAD, search for a special quasirandom structure, and its relaxation to start DFT from (96 atoms): 42 s on 4 vCPUs (AMD EPYC).", "r²SCAN+SOC single point with band energies, 2 runs (8 atoms, 12 k-points, bands at 2 k-points): 22 to 24 s each on 4 vCPUs (AMD EPYC).", "HSE06 single point with unfolded bands (96 atoms, 1 k-point, bands at 1 k-point): 17 min on 32 vCPUs (AMD EPYC).", "Together these used 11 vCPU-hours.", "Its runs, timed or not, include those on its pure end members."]}}